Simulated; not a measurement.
{"formula": "Y5Si4", "space_group": "P2_1/c", "property": "a calculation that gave no result", "of": {"calculation": "the phonons' Boltzmann equation", "settings": {"functional": "r2SCAN", "temperature": 300, "grain": 100}}, "method": {"name": "the phonons' Boltzmann equation, for the crystal as relaxed in r²SCAN", "program": "dft"}, "caution": "The crystal's structure or ground state is in some doubt; see the notes after the results.", "structure": {"cell": {"a": 14.674, "b": 7.678, "c": 7.537, "beta": 94.38}, "sites": [["Y", "4e", 0.1018, 0.1791, 0.489], ["Y", "4e", 0.118, 0.6632, 0.6389], ["Y", "4e", 0.2461, 0.0037, 0.8238], ["Y", "4e", 0.3786, 0.6783, 0.6735], ["Y", "4e", 0.3984, 0.1841, 0.5243], ["Si", "4e", 0.0439, 0.5315, 0.2881], ["Si", "4e", 0.2521, 0.1284, 0.2105], ["Si", "4e", 0.2518, 0.6088, 0.9509], ["Si", "4e", 0.4583, 0.5266, 0.3572]], "relaxed_in": "r²SCAN", "starting_structure": "a calculated one from the Materials Project"}, "ground_state": {"method": "r²SCAN", "program": "dft", "energy_above_hull_meV_per_atom": 11, "magnetic_order": "ferromagnetic"}, "notes_on_the_results": {"notes": ["The conductivity isn't settled, since in 5 of the 35 pairs of displaced supercells the electrons settled with other magnetic moments than the crystal's at rest. The supercells have other k-points and another smearing than the ground state, which can change a metal's moments too.", "The remaining notes are on the crystal's structure and ground state.", "DFT often gives a metal weak moments that the real one lacks, so this one's may not be real."]}, "run_times": {"this_calculation": ["Drawing of randomly displaced supercells: 4 s on 4 vCPUs (AMD EPYC).", "r²SCAN single point, 70 runs (spin-polarised): from 5.0 min (108 atoms, 12 k-points) to 19 min (144 atoms, 12 k-points) on 16 vCPUs (AMD EPYC), summing to 13 h.", "r²SCAN single point, 4 runs (180 atoms, 12 k-points, spin-polarised): 11 to 12 min each on 32 vCPUs (AMD EPYC), summing to 45 min.", "Together these used 231 vCPU-hours."]}}